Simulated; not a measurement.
{"formula": "Li2CeSc2Se6", "space_group": "C2/m", "property": "Bader charges", "method": {"name": "r²SCAN, with Bader's analysis of the density", "program": "our DFT code", "known_error": "In our tests on over 100 crystals, our DFT code's and VASP's mean charges of an element differed by 0.01 e in the median, and by about 0.3 e at most, in perchlorates, where our DFT code's match a calculation with all the electrons."}, "notes": ["A Bader charge is not an oxidation state: in a salt it's usually smaller, and in an alloy it also counts how the atoms share the space.", "Our own script averages the atoms' charges, and gives any maximum of the density on a bond between two like atoms of a non-metal or metalloid to those atoms.", "The remaining notes are on the crystal's structure and ground state.", "r²SCAN leaves the 4f electron of trivalent Ce at the Fermi level, which can make an insulator a metal. A partly filled 4f shell has several states in r²SCAN, and a calculation can end in one that is up to 0.1 eV per atom above the lowest."], "caution": "The crystal's structure or ground state is in some doubt; see the notes after the results.", "structure": {"cell": {"a": 6.831, "b": 11.916, "c": 6.818, "beta": 109.6}, "sites": [["Li", "4g", 0, 0.1672, 0], ["Ce", "2c", 0, 0, 0.5], ["Sc", "4h", 0, 0.3338, 0.5], ["Se", "4i", 0.2636, 0, 0.2578], ["Se", "8j", 0.2497, 0.3253, 0.2589]], "relaxed_in": "r²SCAN", "starting_structure": "a calculated one from the Alexandria database"}, "values": {"mean_charges_e": {"Li": 0.91, "Ce": 1.84, "Sc": 1.81, "Se": -1.21}, "mean_basin_volumes_Å3": {"Li": 4.0, "Ce": 19.0, "Sc": 10.8, "Se": 35.4}}, "ground_state": {"method": "r²SCAN", "program": "our DFT code", "energy_above_hull_meV_per_atom": 54, "magnetic_order": "none"}, "notes_on_the_results": {"notes": ["The remaining notes are on the crystal's structure and ground state.", "At its size, the gap in r²SCAN is typically 20 to 40% too narrow, by our tests, and can be under half the real one.", "Its Ce comes out tetravalent, with no moment, which is doubtful in a compound without N, O, F or Cl: in our tests Ce was trivalent in all 30 such compounds that had a gap and a measured structure, though most of their formulas ask for that. So the real crystal, if it exists, may have moments on Ce, and then a narrower gap or none, whatever the method's usual error."]}, "run_times": {"this_property": ["Our DFT code, r²SCAN single point with Bader charges (11 atoms, 180 k-points): 86 s on 4 vCPUs (Intel Xeon)."]}}